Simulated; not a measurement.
{"formula": "Mg4InSn", "space_group": "P4/mmm", "property": "optical response and colour of a metal", "method": {"name": "r²SCAN", "program": "dft", "known_error": "In our tests on 21 metals, its reflectance near 633 nm missed the measured one by 4 percentage points in the median, but by 19 to 28 in copper, TiN and AuAl₂, and in an earlier test by 38 in VN."}, "notes": ["The spectrum is that of independent particles, without local fields or spin–orbit coupling. The free electrons' damping isn't calculated, but taken as 0.1 eV. The transitions between bands are smeared by 0.1 eV, and their lifetimes, which would smooth peaks and dips, are left out.", "A reflectance is a flat surface's at normal incidence, and the colour is that of its mirror reflection in daylight. They and ε are means over polarisations. The film is free-standing and has that mean ε, and the sunlight is AM1.5G. The sphere is far smaller than the wavelength, and a value for a range is a mean over photon energy.", "The lowest plasmon is taken as the first energy at which ε₁ rises through zero with an ε₂ under 2, or under 5 if that zero is sharp. The strongest peak of energy loss can lie far higher."], "structure": {"cell": {"a": 4.742, "c": 6.913}, "sites": [["Mg", "4i", 0, 0.5, 0.2496], ["In", "1a", 0, 0, 0], ["Sn", "1d", 0.5, 0.5, 0.5]], "relaxed_in": "r²SCAN", "starting_structure": "a calculated one from the Alexandria database"}, "values": {"unscreened_plasma_energy_of_free_electrons_eV": 4.17, "least_unscreened_plasma_energy_over_polarisations_eV": 3.68, "polarisation_of_plasmon_and_onset": "across c", "lowest_plasmon_eV": 1.39, "interband_onset_eV": null, "width_of_clear_window_above_plasmon_eV": 0.0, "reflectance_percent": {"450 nm": 69, "550 nm": 56, "633 nm": 44, "650 nm": 41}, "permittivity_at_633_nm": {"ε1": 24, "ε2": 5.9}, "interband_ε2": {"0.5 eV": 30, "0.75 eV": 12, "1 eV": 9.9, "1.25 eV": 3.8, "1.5 eV": 2.2, "2 eV": 7.3, "3 eV": 20, "5 eV": 3.3}, "colour_CIELAB": {"L*": 79, "a*": -4, "b*": -12, "C*": 13}, "sunlight_absorbed_by_an_opaque_piece_percent": 48, "daylight_through_a_10_nm_film_percent": 15, "width_of_hyperbolic_range_eV": 0.0, "absorption_of_a_small_sphere_in_water_um2_per_um3": {"400 to 700 nm": 5.8, "700 to 1350 nm": 9.4}, "mean_interband_ε2_from_800_to_2500_nm": 9.5}, "ground_state": {"method": "r²SCAN", "program": "dft", "energy_above_hull_meV_per_atom": 38, "magnetic_order": "none"}, "notes_on_the_results": {"notes": ["The free electrons' plasma energy is 4.17 eV (4.4 across c and 3.7 along c). The plasmon is given for light polarised across c, where the crystal conducts best. With the transitions between bands, the lowest plasmon lies at 1.39 eV, where that polarisation's ε₁ rises through zero and ε₂, with the free electrons' part, is 3.7. With such a loss a zero counts only if its width is under a fifth of its energy, and this one's width is 0.23 eV, which depends on the assumed damping. By axis, the lowest plasmons are: 1.39 eV across c and none under 8 eV (a zero at 1.11 eV is too damped) along c.", "Up to 8 eV, the mean ε₂ of the transitions between bands has a local peak of 44 at 2.5 eV. For light polarised across c, the ε₂ of the transitions between bands is already over 1 at 0.3 eV, the lowest energy that is looked at, so no onset is given. It is over 1 at the plasmon, so no clear window, in which it would stay under 1, opens there.", "At 633 nm, by axis, ε is 19 + 4.4i across c and 33 + 8.9i along c. Depending on the polarisation, it reflects 40% across c and 50% along c, a contrast of 10 points.", "Between 0.5 and 5 eV, a small sphere of it in water absorbs with its most prominent peak at 1.31 eV, where its cross-section for each volume is 22 μm² per μm³ and ε is −2.7 + 4.4i for the polarisation that absorbs most. By 5 eV that cross-section has risen further, to 115. The sphere's plasmon needs ε₁ near −3.5 and a small ε₂.", "From 1.11 eV to 1.38 eV, ε₁ is negative for one polarisation and positive for another, and that is the widest of several such stretches. But to count as hyperbolic it has to be larger in size than ε₂ in both, and no such range is 0.05 eV wide. Within that stretch it comes nearest at 1.24 eV, where ε is −5.3 + 5.4i across c and 4.0 + 3.7i along c."]}, "run_times": {"this_property": ["r²SCAN single point with independent-particle optics (6 atoms, 392 k-points, 196-point k-mesh for the optics, 78 bands, k·p interpolation between the k-points): 33 s on 4 vCPUs (AMD EPYC)."]}}